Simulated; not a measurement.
{"formula": "CsNa2GdBr6", "space_group": "R3", "property": "band gap", "method": {"name": "HSE06, without phonons or spin–orbit coupling", "program": "dft", "known_error": "In our tests on ten ionic halides to which it gave 4 to 6 eV, HSE06 was 1.1 to 2.6 eV narrower than the measured band gap."}, "notes": ["The least direct gap is taken within one spin.", "HSE06's band edges were sought on its k-mesh, at points where the ground state's bands lie at or near their edges, and where its own levels pointed to a narrower gap. So a place that symmetry doesn't fix is usually taken from those bands, and is only rough.", "HSE06 with spin–orbit coupling isn't set up here for magnets.", "Coordinates of k are in the reciprocal axes of the conventional cell.", "The remaining notes are on the crystal's structure and ground state.", "r²SCAN+rVV10 can choose the wrong magnetic order, or give one to a crystal that really has none."], "caution": "The crystal's structure or ground state is in some doubt; see the notes after the results.", "structure": {"cell": {"a": 7.528, "c": 20.646}, "sites": [["Cs", "3a", 0, 0, 0], ["Na", "3a", 0, 0, 0.2121], ["Na", "3a", 0, 0, 0.7341], ["Gd", "3a", 0, 0, 0.5427], ["Br", "9b", 0.0011, 0.3241, 0.4713], ["Br", "9b", 0.123, 0.7805, 0.2992]], "relaxed_in": "r²SCAN+rVV10", "starting_structure": "a calculated one, made by putting other elements into a structure from the Materials Project or the Crystallography Open Database and relaxing it with the learned potential PET-OMat"}, "values": {"band_gap_eV": 5.37, "gap_type": "indirect, but nearly direct", "valence_top_at": "near k = (0, 0.36, 0.5)", "conduction_bottom_at": "Γ", "least_direct_gap_eV": 5.39, "least_direct_gap_at": "Γ", "band_gap_with_spin_orbit_eV": null}, "ground_state": {"method": "r²SCAN+rVV10", "program": "dft", "energy_above_hull_meV_per_atom": 48, "band_gap_eV": 3.42, "magnetic_order": "ferromagnetic", "kind_of_order_is_decided_in_this_method": false}, "notes_on_the_results": {"notes": ["Both edges belong to the majority spin.", "The remaining notes are on the crystal's structure and ground state.", "The magnetic order is undecided, since the lowest states are too close to rank with confidence. The spins lie 7.5 Å or more apart and hardly couple, so they would be paramagnetic at all but the lowest temperatures."]}, "run_times": {"this_property": ["HSE06 single point with band energies (10 atoms, 16 k-points, bands at 4 k-points, spin-polarised): 44 s on 16 vCPUs (Intel Xeon)."]}}